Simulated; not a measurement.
{"formula": "Hf2RuAu", "space_group": "P4/mmm", "property": "optical response and colour of a metal", "method": {"name": "r²SCAN", "program": "dft", "known_error": "In our tests on 21 metals, its reflectance near 633 nm missed the measured one by 4 percentage points in the median, but by 19 to 28 in copper, TiN and AuAl₂, and in an earlier test by 38 in VN."}, "notes": ["The spectrum is that of independent particles, without local fields or spin–orbit coupling. The free electrons' damping isn't calculated, but taken as 0.1 eV. The transitions between bands are smeared by 0.1 eV, and their lifetimes, which would smooth peaks and dips, are left out.", "A reflectance is a flat surface's at normal incidence, and the colour is that of its mirror reflection in daylight. They and ε are means over polarisations. The film is free-standing and has that mean ε, and the sunlight is AM1.5G. The sphere is far smaller than the wavelength, and a value for a range is a mean over photon energy. The dip is the lowest clear local minimum from 390 to 750 nm, and its place is only rough.", "r²SCAN puts the filled d bands of Au too high, so any transitions from them begin too low, in a true metal by some tenths of an eV.", "The lowest plasmon is taken as the first energy at which ε₁ rises through zero with an ε₂ under 2, or under 5 if that zero is sharp. The strongest peak of energy loss can lie far higher. Over 8 eV ε₁ often grazes zero, so the plasmon can be many eV wide, and another zero could have counted. Its energy hasn't been tested against measurement."], "structure": {"cell": {"a": 3.208, "c": 7.065}, "sites": [["Hf", "2g", 0, 0, 0.232], ["Ru", "1c", 0.5, 0.5, 0], ["Au", "1d", 0.5, 0.5, 0.5]], "relaxed_in": "r²SCAN", "starting_structure": "a calculated one from the Alexandria database"}, "values": {"unscreened_plasma_energy_of_free_electrons_eV": 5.03, "least_unscreened_plasma_energy_over_polarisations_eV": 4.71, "polarisation_of_plasmon_and_onset": "none, as they are those of the mean ε", "lowest_plasmon_eV": 12.55, "interband_onset_eV": null, "reflectance_percent": {"450 nm": 38, "550 nm": 44, "633 nm": 51, "650 nm": 53}, "permittivity_at_633_nm": {"ε1": -2.4, "ε2": 13}, "dip_in_reflectance": {"wavelength_nm": 420, "reflectance_percent": 38}, "interband_ε2": {"0.5 eV": 40, "0.75 eV": 24, "1 eV": 33, "1.25 eV": 30, "1.5 eV": 24, "2 eV": 13, "3 eV": 11, "5 eV": 12}, "plasmonic_quality_−ε1/ε2_at_633_nm": 0.19, "colour_CIELAB": {"L*": 73, "a*": 4, "b*": 7, "C*": 8}, "sunlight_absorbed_by_an_opaque_piece_percent": 43, "daylight_through_a_10_nm_film_percent": 35, "width_of_hyperbolic_range_eV": 0.0, "absorption_of_a_small_sphere_in_water_um2_per_um3": {"400 to 700 nm": 18, "700 to 1350 nm": 5.6}, "mean_interband_ε2_from_800_to_2500_nm": 29}, "ground_state": {"method": "r²SCAN", "program": "dft", "energy_above_hull_meV_per_atom": 101, "magnetic_order": "none"}, "notes_on_the_results": {"notes": ["The free electrons' plasma energy is 5.03 eV (5.2 across c and 4.7 along c). The mean ε₁ first rises through zero at 2.21 eV, but with an ε₂ of 12 that is too damped to count as a plasmon. The lowest zero that is sharp, or has little loss, is the plasmon at 12.55 eV.", "Up to 8 eV, the mean ε₂ of the transitions between bands has local peaks of 34 at 1.1 eV and 15 at 4.3 eV. It is already over 1 at 0.3 eV, the lowest energy that is looked at, so no onset is given. A clear window, in which it stays under 1 just above the plasmon, is looked for only where the plasmon lies under 5 eV.", "At 633 nm, by axis, ε is −0.47 + 13i across c and −6.4 + 13i along c. Depending on the polarisation, it reflects 48% across c and 59% along c, a contrast of 11 points.", "The absorption of a small sphere of it in water has no strong, clear peak between 0.5 and 5 eV, but rises to 41 μm² per μm³ by 5 eV. The sphere's plasmon needs ε₁ near −3.5 and a small ε₂.", "From 4.73 eV to 5.68 eV, ε₁ is negative for one polarisation and positive for another, and that is the widest of several such stretches. But to count as hyperbolic it has to be larger in size than ε₂ in both, and no such range is 0.05 eV wide. Within that stretch it comes nearest at 5.04 eV, where ε is 1.4 + 11i across c and −2.8 + 12i along c."]}, "run_times": {"this_property": ["r²SCAN single point with independent-particle optics (4 atoms, 768 k-points, 192-point k-mesh for the optics, 82 bands, k·p interpolation between the k-points): 44 s on 4 vCPUs (Intel Xeon)."]}}